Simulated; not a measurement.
{"formula": "ZrIr5Al4", "space_group": "P4/mmm", "property": "electric field gradients and quadrupole couplings", "method": {"name": "r²SCAN", "program": "dft", "known_error": "These runs use's own PAW data, which differ from the ground state's."}, "notes": ["The gradients are for atoms at rest. Vzz is the tensor's principal value of largest size. A coupling is the size of eQVzz/h, for the isotope's tabulated quadrupole moment Q (Stone, IAEA, INDC(NDS)-0833, 2021). A site's number counts its element's sites in the structure's order.", "Spin–orbit coupling is left out, which can move the gradients at and beside Ir. In our tests it moved some heavy elements' by next to nothing, and Bi's in Bi₂Se₃ by over half."], "caution": "Some of these results are doubtful; see the notes after them.", "values": {"sites": {"Zr": {"Vzz_1e21_V_per_m2": -6.62, "asymmetry": 0.0, "isotope": "91Zr", "quadrupole_coupling_size_MHz": 28.2, "highest_NQR_line_MHz": 8.45}, "Ir1": {"Vzz_1e21_V_per_m2": -0.95, "asymmetry": 0.0, "Vzz_axis": "along c", "isotope": "191Ir", "quadrupole_coupling_size_MHz": 18.7, "highest_NQR_line_MHz": 9.37}, "Ir2": {"Vzz_1e21_V_per_m2": -1.18, "asymmetry": 0.0, "Vzz_axis": "along c", "isotope": "191Ir", "quadrupole_coupling_size_MHz": 23.2, "highest_NQR_line_MHz": 11.6}, "Ir3": {"Vzz_1e21_V_per_m2": -1.92, "asymmetry": 0.0, "Vzz_axis": "along c", "isotope": "191Ir", "quadrupole_coupling_size_MHz": 37.9, "highest_NQR_line_MHz": 19.0}, "Al1": {"Vzz_1e21_V_per_m2": -0.2, "asymmetry": 0.0, "isotope": "27Al", "quadrupole_coupling_size_MHz": 0.695, "highest_NQR_line_MHz": 0.208}, "Al2": {"Vzz_1e21_V_per_m2": 0.06, "asymmetry": 0.0, "isotope": "27Al", "quadrupole_coupling_size_MHz": 0.199, "highest_NQR_line_MHz": 0.06}}}, "structure": {"cell": {"a": 2.977, "c": 16.052}, "sites": [["Zr", "1a", 0, 0, 0], ["Ir", "1d", 0.5, 0.5, 0.5], ["Ir", "2h", 0.5, 0.5, 0.123], ["Ir", "2h", 0.5, 0.5, 0.3133], ["Al", "2g", 0, 0, 0.2144], ["Al", "2g", 0, 0, 0.4053]], "relaxed_in": "r²SCAN", "starting_structure": "a calculated one from the Alexandria database"}, "ground_state": {"method": "r²SCAN", "program": "dft", "energy_above_hull_meV_per_atom": 0, "magnetic_order": "none"}, "notes_on_the_results": {"notes": ["At Ir1, a coarser mesh of k-points changes the gradient by 8%.", "By Löwdin's projections in the DFT code, Ir1's d orbitals hold 8.19 electrons, and dxy + dx²−y² − (dxz + dyz)/2 − dz² is −0.01, with z along the axis of Vzz; Ir2's d orbitals hold 8.09 electrons, and dxy + dx²−y² − (dxz + dyz)/2 − dz² is −0.06, with z along the axis of Vzz; Ir3's d orbitals hold 8.20 electrons, and dxy + dx²−y² − (dxz + dyz)/2 − dz² is −0.04, with z along the axis of Vzz. These counts move charge from anions to cations, so they compare only between sites with like neighbours, and to about 0.03 electron. A positive imbalance makes Vzz more positive, but uneven p orbitals, which aren't counted, often outweigh it.", "The gradient at Ir1, Ir2 and Ir3 is less sure than the known error says.", "At Zr, Al1 and Al2, a coarser mesh of k-points may change the gradient by up to a quarter, or by 0.04 × 10²¹ V/m² where it is small."]}, "run_times": {"this_property": ["r²SCAN single point with electric field gradients (10 atoms, 2,904 k-points): 51 s on 4 vCPUs (Intel Xeon).", "r²SCAN single point with electric field gradients on a coarser k-mesh as a check (10 atoms, 1,350 k-points): 35 s on 4 vCPUs (Intel Xeon).", "r²SCAN single point (10 atoms, 576 k-points): 19 s on 4 vCPUs (AMD EPYC).", "Together these used 7.0 vCPU-minutes."]}}